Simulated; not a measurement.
{"subject": "Diffusion of one Pb adatom on Si(100)-(2×1), with one OH and one H on each dimer, and every OH on the same side of the row", "series": ["Adatoms on Si(100)-(2×1), with one OH and one H on each dimer, and every OH on the same side of the row, in which the adatom changes"], "substrate": "The cell has H₂₄O₄Si₅₆ and one adatom, in 10.87 × 10.87 Å at 90°, and is 26.5 Å high. The slab was cut from the bulk crystal, with 7 atomic layers and an H-capped back. The lowest 2 layers and their H are held. The best arrangements from annealing with the learned potential PET-MAD-S were at most 0.01 eV lower in DFT. Its lattice constants are r²SCAN+rVV10's. The clean slab was relaxed in each semilocal method, also from one random shake, which found nothing lower by over 0.02 eV.", "method": {"r²SCAN+rVV10": "Plane-wave PAW in the DFT code, with a cutoff of 570 eV (the middle of a smooth one), 2 × 2 k-points shifted off Γ, Gaussian smearing of 0.01 eV extrapolated to zero, and a dipole correction. Spin is collinear, with a free moment. Each site and saddle is converged to 0.03 eV/Å on DFT's own forces, and each saddle's DFT curvature along its path is negative or nearly zero, unless a doubt says otherwise. Forces had an SCF tolerance of 1e-6 eV an atom, which is looser than the default. Each energy had the default, and the program's search for lower electronic states.", "rev-vdW-DF2": "Converged in the same way in the same cell, with a cutoff of 510 eV. Its points began at r²SCAN+rVV10's, and it had no search of its own for other sites or paths.", "PBEsol": "Converged in the same way in the same cell, with a cutoff of 510 eV. r²SCAN+rVV10's points didn't give its barriers, so it had a search of its own, from those paths.", "HSE06+D3(BJ)": "Single points on r²SCAN+rVV10's structures, at 510 eV, with the search for lower electronic states. D3 has its published weights, under which its coefficients can jump along a path, so the barriers are HSE06's without it. Only each route's highest saddle was repeated.", "search": "The learned potential PET-MAD-S v1.6.0, corrected to this case's 366 r²SCAN+rVV10 points, proposed the structures. From 25 unlike places it found 37 sites and traced 206 paths between sites. Exchange with the surface's atoms isn't covered. Every energy here is DFT's, but which sites a saddle joins, and the stability of each point in other directions, rest on that corrected potential. Two uncorrected potentials also relaxed starts on and between the surface's caps. DFT tried 4 proposals of theirs, which gave no site under the lowest until then. Routes that stop at a minimum beneath the surface weren't sought.", "left_out": "The energies have no zero-point or thermal part, and no spin–orbit coupling. The cell is neutral, and the surface has no defects but those named."}, "known_errors": ["Against 87 measured barriers on flat faces, mostly of metals, r²SCAN+rVV10's median error is 26% (0.08 eV), more often too high than too low, which misses our mark of 20%. Between cases that share an adatom or a substrate and differ by over 0.1 eV, it has the right order in 169 of 186 pairs, with a mean error of 47% of the mean difference. The measurements have errors too, and those of different laboratories sometimes differ severalfold. Only 9 of them aren't on metals (Ge(001), Si(001), TiO2(110), graphene), and there the median error is 31% (0.09 eV), or 26% in PBEsol.", "Against 26 measured adsorption energies of metal atoms, nearly all on metals, r²SCAN+rVV10's median error is 26% (0.53 eV; always guessing the measured median gives 15%), and it binds too strongly in 21. That misses our mark of 10%.", "A harder search from other starts, begun on another potential, was made for 19 random cases of this sort (4 slower ones, on the less symmetric faces above all, had not ended, and may do worse). It changed 1 of 18 barriers by over 0.03 eV (+0.12 eV), and 3 more had a value in only one of the searches. Rearranged structures are only met by chance, and it met one over 0.1 eV below the usual search's lowest in 4 of those cases. In one its lowest site was 0.1 eV (3%) lower.", "Thicker or wider slabs of this sort weren't tried with an adatom."], "meanings": "An adsorption energy is from the clean slab and the free atom, and is negative where the atom binds. A barrier for hopping is the highest saddle on the lowest route that was found from the adatom's lowest site to a copy of it, less that site's energy. A structure counts as rearranged, and not as a site, if an atom of the slab has left its place, or if the adatom lies over 2 Å below where it would touch the slab from above (by covalent radii). The capping O isn't counted in that height, so a site may lie between the caps or under them. At a site no such O has come off the slab. Hydrogen isn't counted in that height, and at a site the hydrogens may have turned, and one may have left its atom, by up to 4.2 Å.", "doubts": ["Some of these results are doubtful; see the notes after them."], "energies_eV": {"barrier for hopping, in any other direction": {"r²SCAN+rVV10": 1.343, "rev-vdW-DF2": 1.325, "HSE06": 1.41}, "adsorption energy": {"r²SCAN+rVV10": -1.844, "rev-vdW-DF2": -1.917, "PBEsol": -1.941, "HSE06+D3(BJ)": -2.014}, "adsorption energy in a structure with a surface bond to H opened": {"r²SCAN+rVV10": -1.732, "rev-vdW-DF2": -1.895}}, "not_found": ["r²SCAN+rVV10 has no barrier for hopping in the easiest direction, as it didn't converge on a saddle at the top of the path.", "PBEsol has no barrier for hopping in the easiest direction, as its search ended with no route whose site and highest saddle it had both matched to converged ones."], "agreement_between_methods": ["The adsorption energy spans 0.170 eV among these 4 methods, or 9% of their mean size.", "The adsorption energy in a structure with a surface bond to H opened spans 0.163 eV among these 2 methods, or 9% of their mean size.", "They agree on the sign of each energy that more than one of them gives."], "rates_per_second": {"about": "At 25, 100, 250 and 400 °C, for crossing one copy of that saddle from the site that its barrier counts from, by transition-state theory with no tunnelling or recrossing. The prefactors haven't been checked against measurements, and an error of 0.1 eV in a barrier changes a rate 49-fold at 25 °C and 5.6-fold at 400 °C.", "hopping, in any other direction": {"prefactor": "6.2e12, 7.8e12, 1.1e13, 1.4e13 (assumed to be kT/h, so these rates may be tenfold off or more)", "r²SCAN+rVV10": "1.2e-10, 5.7e-6, 1.3e0, 1.2e3", "rev-vdW-DF2": "2.5e-10, 9.9e-6, 1.9e0, 1.7e3", "HSE06": "9.1e-12, 7.0e-7, 2.8e-1, 3.9e2", "fastest_over_slowest": "27, 14, 6.6, 4.3"}}, "routes_in_r²SCAN+rVV10": {"barrier for hopping, in any other direction": "The route runs across the dimer rows. On the corrected potential the route has 5 moves, of 0.1, 2.1, 1.5, 1.0 and 4.1 Å, and advances by (5.4, -5.4) Å. A move of under 0.3 Å is the surface's own rearrangement, such as a dimer's flip. At its highest saddle it is mostly the surface's atoms that move."}, "sites_and_saddles_in_r²SCAN+rVV10": {"lowest site": {"nearest_neighbours_A": "1 Si at 2.69, 1 Si at 2.72", "height_over_the_clean_slab's_outermost_atom_A": 0.0, "most_displaced_atom_of_the_slab_but_any_H_that_keeps_its_bond": "O, by 1.75 Å, with its neighbours 1 H at 0.96, 1 Si at 1.68 Å", "adatom's_Bader_charge_e": 0.36, "adatom's_Hirshfeld_moment_muB": 0.0, "highest_filled_and_lowest_empty_level_at_the_sampled_k_points_from_the_vacuum_eV": {"r²SCAN+rVV10": [-4.69, -3.56], "HSE06+D3(BJ)": [-4.94, -3.35]}, "atoms_around_the_adatom_A": "Pb 0.00 0.00 0.00; Si -0.96 1.70 -1.86; Si 1.70 -0.99 -1.88; H 2.65 -1.95 -1.20; O -3.47 -1.01 -0.48; H -2.61 2.52 -0.52; O -2.01 2.84 -1.20; H -1.12 -3.58 -0.63; Si -2.27 0.30 -3.26; Si 0.36 -2.35 -3.25; Si -3.17 -1.51 -2.05; Si -1.46 -3.24 -2.05"}, "saddle of the hop in another direction": {"energy_over_the_lowest_site_eV": 1.343, "nearest_neighbours_A": "1 H at 2.72, 1 Si at 2.81, 1 Si at 2.94", "height_over_the_clean_slab's_outermost_atom_A": 0.17, "most_displaced_atom_of_the_slab_but_any_H_that_keeps_its_bond": "O, by 1.13 Å, with its neighbours 1 H at 0.97, 1 Si at 1.69 Å", "adatom's_Bader_charge_e": 0.34, "adatom's_Hirshfeld_moment_muB": 0.97, "cell's_moment_muB": 2.0, "highest_filled_and_lowest_empty_level_at_the_sampled_k_points_from_the_vacuum_eV": {"r²SCAN+rVV10": [-3.91, -3.41], "HSE06+D3(BJ)": [-4.01, -3.26]}, "adatom's_rough_share_of_the_motion_along_the_path": 0.12, "atoms_around_the_adatom_A": "Pb 0.00 0.00 0.00; H 2.49 -0.63 -0.88; Si -0.04 1.88 -2.09; Si 1.94 -0.13 -2.20; O -3.00 -0.71 -0.61; O -0.87 2.91 -1.05; H -0.47 -3.25 -0.79; Si -2.54 -1.12 -2.17; Si -0.82 -2.82 -2.18; H -0.36 3.67 -0.73; Si -1.62 0.69 -3.37; H -3.65 -1.31 -0.22; Si 0.98 -1.91 -3.40"}, "other site 1": {"energy_over_the_lowest_site_eV": 0.012, "nearest_neighbours_A": "1 Si at 2.70, 1 Si at 2.71", "height_over_the_clean_slab's_outermost_atom_A": -0.01, "most_displaced_atom_of_the_slab_but_any_H_that_keeps_its_bond": "O, by 1.70 Å, with its neighbours 1 H at 0.96, 1 Si at 1.68 Å", "adatom's_Bader_charge_e": 0.34, "adatom's_Hirshfeld_moment_muB": 0.0, "highest_filled_and_lowest_empty_level_at_the_sampled_k_points_from_the_vacuum_eV": {"r²SCAN+rVV10": [-4.7, -3.57]}, "atoms_around_the_adatom_A": "Pb 0.00 0.00 0.00; Si -1.70 0.98 -1.85; Si 1.02 -1.67 -1.87; H 1.98 -2.61 -1.22; O -2.89 1.95 -1.16; H -2.59 2.60 -0.52; O 1.03 3.64 -0.47; H 3.59 1.17 -0.62; Si -0.30 2.33 -3.23; Si 2.35 -0.30 -3.24; Si 1.51 3.25 -2.03; Si 3.23 1.53 -2.04"}, "structure with a surface bond to H opened": {"found": "Apart from the search, by a relaxation that began with the atom inside such a bond. Here one O–H bond has gone from 0.96 to 2.92 Å, with that H 1.87 Å from the adatom. Any other method relaxed this structure. The adatom then moved by 1.2 Å in rev-vdW-DF2, so the methods' structures may differ.", "nearest_neighbours_A": "1 H at 1.87, 1 O at 2.18, 1 O at 2.54", "height_over_the_clean_slab's_outermost_atom_A": 0.84, "most_displaced_atom_of_the_slab_but_any_H_that_keeps_its_bond": "H, by 2.24 Å, with its neighbours 1 Pb at 1.87 Å", "adatom's_Hirshfeld_moment_muB": 0.0, "atoms_around_the_adatom_A": "Pb 0.00 0.00 0.00; H 1.36 -1.07 0.71; O -0.70 -1.61 -1.29; O 1.88 1.02 -1.37; H 2.49 1.56 -0.86; Si -0.28 -2.07 -2.78; Si 2.44 0.60 -2.93; H -3.62 1.26 -1.46; Si 0.64 -0.34 -4.11"}}, "in_the_other_searches": {"PBEsol": {"lowest site": {"nearest_neighbours_A": "1 Si at 2.68, 1 Si at 2.72", "size_of_the_adatom's_moment_muB": 0.0}}}, "clean_surface": {"band_edges_on_a_Γ_centred_2x2_mesh_from_the_vacuum_eV": {"r²SCAN+rVV10": [-4.86, -3.55], "HSE06+D3(BJ)": [-5.15, -3.41]}, "the_same_at_the_k_points_of_the_adatom's_runs,_which_can_miss_the_edges": {"r²SCAN+rVV10": [-4.92, -3.38], "HSE06+D3(BJ)": [-5.21, -3.23]}}, "free_atom": {"moment_muB": {"r²SCAN+rVV10": 2.0, "rev-vdW-DF2": 2.0, "PBEsol": 2.0, "HSE06+D3(BJ)": 2.0}, "has_fractional_occupations_in": ["rev-vdW-DF2", "PBEsol"]}, "notes_on_the_results": {"doubts": ["The search's lowest site opens no bond of the surface's caps. A separate start, with the atom inside one of the surface's bonds to H, ended with one O–H bond open, 0.11 eV higher in r²SCAN+rVV10. That is only a local minimum, and other such structures, which can be far lower, weren't sought.", "The search in r²SCAN+rVV10 ended with a site or path that DFT hadn't converged and that might change a barrier.", "The search in r²SCAN+rVV10 and PBEsol stopped at its limit of paths or time, with rival routes untraced, so a barrier may be too high.", "In r²SCAN+rVV10 and HSE06+D3(BJ) the spin differs between a site and its saddle. The barrier assumes that it changes freely, and a crossing of the two states elsewhere on the path could lie higher."]}, "run_times": ["r²SCAN+rVV10 relaxation of a clean slab (84 atoms): 84 s on 16 vCPUs (AMD EPYC).", "search for sites and paths on the learned potential PET-MAD-S v1.6.0 (85 atoms): 3,958 s on 8 vCPUs (AMD EPYC).", "r²SCAN+rVV10 single points that steer the search in the DFT code, 58 runs (85 atoms): 74 to 429 s each on 16 vCPUs (AMD EPYC, AMD EPYC 9755, Intel Xeon, Intel Xeon 6975P-C).", "search for sites and paths on the learned potential PET-MAD-S v1.6.0, corrected to the DFT points so far, 18 runs (85 atoms): 1,826 to 13,354 s each on 16 vCPUs (AMD EPYC, Intel Xeon).", "r²SCAN+rVV10 points that settle a minimum, and its search for lower states, in the DFT code, 2 runs (85 atoms): 381 to 990 s each on 16 vCPUs (AMD EPYC, Intel Xeon).", "r²SCAN+rVV10 points that settle a saddle, and its search for lower states, in the DFT code, 13 runs (85 atoms): 208 to 1,323 s each on 16 vCPUs (AMD EPYC, Intel Xeon).", "search for sites between the caps, on the learned potential PET-MAD-S v1.6.0 (85 atoms): 129 s on 16 vCPUs (Intel Xeon).", "search for sites between the caps, on the learned potential PET-OMat-S v1.0.0 (85 atoms): 239 s on 16 vCPUs (AMD EPYC).", "r²SCAN+rVV10 single points that steer the search in the DFT code, 29 runs (85 atoms): 11 to 29 s each on one H100.", "r²SCAN+rVV10 points that settle a saddle, and its search for lower states, in the DFT code, 22 runs (85 atoms): 38 to 182 s each on one H100.", "r²SCAN+rVV10 points that settle a minimum, and its search for lower states, in the DFT code, 3 runs (85 atoms): 61 to 73 s each on one H100.", "r²SCAN+rVV10 single point of a clean slab, with the search for lower states, in the DFT code (84 atoms): 50 s on 16 vCPUs (AMD EPYC).", "r²SCAN+rVV10 states of a free atom in the DFT code (1 atoms): 298 s on 8 vCPUs (AMD EPYC).", "r²SCAN+rVV10 single point of a clean slab, for its band edges, in the DFT code (84 atoms): 11 s on one H200.", "rev-vdW-DF2 relaxation of a clean slab, 2 runs (84 atoms): 27 to 84 s each on 16 vCPUs (AMD EPYC).", "rev-vdW-DF2 points that settle a minimum, and its search for lower states, in the DFT code, 2 runs (85 atoms): 52 to 83 s each on one H100.", "PBEsol relaxation of a clean slab, 2 runs (84 atoms): 25 to 59 s each on 16 vCPUs (AMD EPYC, Intel Xeon).", "PBEsol points that settle a minimum, and its search for lower states, in the DFT code, 6 runs (85 atoms): 26 to 72 s each on one H100.", "rev-vdW-DF2 single point of a clean slab, with the search for lower states, in the DFT code (84 atoms): 55 s on 16 vCPUs (AMD EPYC).", "rev-vdW-DF2 states of a free atom in the DFT code (1 atoms): 73 s on 8 vCPUs (AMD EPYC).", "rev-vdW-DF2 points that settle a saddle, and its search for lower states, in the DFT code (85 atoms): 116 s on one H100.", "PBEsol single point of a clean slab, with the search for lower states, in the DFT code (84 atoms): 62 s on 16 vCPUs (AMD EPYC).", "PBEsol states of a free atom in the DFT code (1 atoms): 90 s on 8 vCPUs (AMD EPYC).", "PBEsol points that settle a saddle, and its search for lower states, in the DFT code, 13 runs (85 atoms): 25 to 85 s each on one H100.", "search for sites and paths on the learned potential PET-OMAD-S v1.0.0, corrected to the DFT points so far (85 atoms): 7,922 s on 16 vCPUs (Intel Xeon).", "PBEsol single points that steer the search in the DFT code, 41 runs (85 atoms): 11 to 35 s each on one H100.", "search for sites and paths on the learned potential PET-OMat-S v1.0.0, corrected to the DFT points so far, 3 runs (85 atoms): 6,250 to 9,824 s each on 16 vCPUs (AMD EPYC, Intel Xeon).", "HSE06+D3(BJ) single point of a clean slab, with the search for lower states, in the DFT code (84 atoms): 31 s on one H100.", "HSE06+D3(BJ) states of a free atom in the DFT code (1 atoms): 177 s on 8 vCPUs (AMD EPYC).", "HSE06+D3(BJ) single point of a clean slab, for its band edges, in the DFT code (84 atoms): 13 s on one H100.", "HSE06+D3(BJ) single points, with the search for lower states, in the DFT code (85 atoms): 43 s on one H100."]}